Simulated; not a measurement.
{"step": "AlH(dmap)* → Al(dmap)* + H*", "abbreviations": {"dmap": "1-dimethylamino-2-propoxide, C5H12NO"}, "face": "θ-CuAl₂(101)", "about": "Part of a network of reactions for the thermal atomic layer deposition of CuAl2 on itself. The slab was cut from the crystal at rev-vdW-DF2's lattice (a = 6.044, c = 4.870 Å), and is 6.3 Å thick, with its lowest 42% of atoms held and Al and Cu outermost. In rev-vdW-DF2 its surface energy is 20% above that of the lowest face that was tried, (001), at chemical potentials midway between those of the film's equilibria with its two neighbouring solids. In rev-vdW-DF2's tests of this slab with Cl, CO and an adatom, a finer k-mesh than the energies' moved an energy of adsorption by up to 0.03 eV (2.5%), a wider cell (where the site was the same) by 0.01 eV (1.1%), and more held layers by 0.11 eV (10.4%), where the percentages are of those energies' mean size. By rev-vdW-DF2's static energies this ending would take up more Al even at the film's Al-poor limit, so a lone fragment here binds to a face that would probably be partly covered. The film is taken to be this form of the crystal, though it may grow in another, or be amorphous.", "method": "Plane-wave PAW DFT in our DFT code. rev-vdW-DF2 made the structures and vibrations, from starts that learned potentials proposed, and r²SCAN+rVV10, optB88-vdW and RPBE are single points on those structures. optB88-vdW is close kin to rev-vdW-DF2, so their agreement shows little, and RPBE has no dispersion, so it binds large fragments too weakly. A star marks what is adsorbed. Each fragment is alone in its cell on a clean face, where a film that grows is crowded and rough. Energies are electronic, with no zero-point energy unless they say so. The slab is Al48Cu24, with its lowest 30 atoms held, in a cell of 1.41 nm² by 25 Å, with a dipole correction. Its k-mesh is 2×2 shifted for structures and 3×3 shifted for energies, which are extrapolated from a Gaussian smearing of 0.2 eV. Each energy had a search for lower electronic states. rev-vdW-DF2's also tested for a magnet, and the other methods have spin only where it found one. Wavenumbers are with the slab held still, so by the reduced mass the stretch of a bond to one of its atoms is too low, by up to about half where that atom is much the lighter. Reactants and products are each at their lowest found, and apart, from runs that aren't among those timed here. Atoms count as bonded within 1.22 times the sum of their covalent radii plus 0.1 Å, and hollows of different stacking aren't told apart.", "search": "The learned potential PET-MAD began 18 scans and 40 guesses with the bonds half made, and refined the lowest, which it also tried at 24 other places. Another learned potential climbed from 32 copies of the lowest tops. DFT tried 3 of the lowest paths, and a lower one may exist. Moves between sites and conformers are taken to be faster than the step. One calculator jumped between all these structures, which is the likely cause of any warning on its trajectory's energy.", "known_errors": ["Against 15 barriers of small molecules on Ru, Rh, Ir and NiAl, derived from measurements (three are those of functionals that match molecular beams, one of them RPBE), the mean absolute error was 0.41 eV (46% of the mean size) in rev-vdW-DF2, 0.50 (55%) in r²SCAN+rVV10, 0.35 (39%) in optB88-vdW and 0.16 (18%) in RPBE. On average rev-vdW-DF2 put the 7 from the gas 0.56 eV (77%) too low, the 5 splittings on the surface 0.29 eV (31%) too low and the 3 recombinations 0.28 eV (22%) too high. In rev-vdW-DF2, 29 differences between them of over 0.2 eV (0.87 on average) were 58% off, and 86% had the right sign. So rev-vdW-DF2 missed our pass mark (0.2 eV and 25%, with differences under 50% off and 85% right in sign). RPBE met it. Trends between faces are barely tested. No measured case had a halogen, a precursor or a large ligand, or was on Mo or a silicide.", "In all 26 whole reactions that were checked against tabulated enthalpies (of metal halides, carbonyls and RuO₄), all four methods put the way from the gaseous precursor to the film too far uphill, by a mean 1.6 to 1.9 eV a molecule (47% to 57% of the mean size). Their spread doesn't show this error, and how it's shared among the steps is unknown.", "A random 162 steps were searched again on PET-MAD alone, about three times as hard and from another seed. In rev-vdW-DF2 its top was over 0.1 eV lower (about 14% of a typical barrier) in 24, and that much higher in 11. Only 10 of the lower ones were converged saddles that lead to the products, and those were at most 0.5 eV lower.", "As a test of the program alone, VASP made r²SCAN+rVV10 single points on the same structures for 1099 steps of smaller fragments without spin. Its barriers differed from our DFT code's by a mean 0.004 eV (0.6% of their mean size), and by at most 0.03."], "outcome": "The top is a saddle that was converged on DFT's forces, with a negative curvature along its mode. DFT relaxations from its two sides gave the structures before and after it. Those could stop at 0.05 eV/Å, so either may be a shelf and no true minimum.", "top_above_the_reactants_eV": {"rev-vdW-DF2": 0.4, "r²SCAN+rVV10": 0.35, "optB88-vdW": 0.49, "RPBE": 0.48, "range": "0.14 eV, 33% of their mean size (0.14 eV without RPBE)"}, "reaction_energy_eV": {"rev-vdW-DF2": -0.12, "r²SCAN+rVV10": -0.22, "optB88-vdW": 0.01, "RPBE": -0.12, "range": "0.23 eV, 196% of their mean size (0.23 eV without RPBE)", "signs": "too near zero to tell"}, "rates": {"about": "By transition-state theory, at kT/h over the highest in free energy of the top and the two sides, with no tunnelling, diffusion or count of equivalent paths. Where two fragments meet, a constant is per site, and is to be multiplied by both coverages. The adsorbate's atoms vibrate harmonically on a rigid slab, with imaginary modes and those under 50 cm⁻¹ raised to that, which understates the entropy of what is loosely bound.", "°C": [200, 300, 400], "forward": {"rev-vdW-DF2_zero_point_change_to_the_top_eV": -0.06, "rev-vdW-DF2_prefactor_over_the_top_at_300_°C_per_s": "4.3e+12", "log10_rate_constant_per_s": {"rev-vdW-DF2": [9.0, 9.6, 10.1], "r²SCAN+rVV10": [9.5, 10.1, 10.5], "optB88-vdW": [7.9, 8.8, 9.4], "RPBE": [8.1, 8.9, 9.5], "range": [1.6, 1.3, 1.1], "range_without_RPBE": [1.6, 1.3, 1.1]}}, "backward": {"rev-vdW-DF2_zero_point_change_to_the_top_eV": -0.04, "rev-vdW-DF2_prefactor_over_the_top_at_300_°C_per_s": "6.8e+12", "log10_rate_constant_per_s": {"rev-vdW-DF2": [7.7, 8.7, 9.3], "r²SCAN+rVV10": [7.1, 8.1, 8.9], "optB88-vdW": [8.1, 8.9, 9.5], "RPBE": [6.8, 7.9, 8.7], "range": [1.3, 1.0, 0.8], "range_without_RPBE": [1.0, 0.8, 0.6]}}}, "in_rev-vdW-DF2": {"apart": {"AlH(dmap)*": "Al to 2 Al and 1 Cu; O to 1 Al", "Al(dmap)*": "Al to 4 Al and 1 Cu; O to 1 Al", "H*": "H to 1 Al and 1 Cu"}, "along_the_path": {"before": {"eV_against_the_top_on_the_structures_mesh": -0.21, "parting_Al1–H21_Å": 1.75, "bonded": "Al to 4 Al and 1 Cu; O to 1 Al; H to 1 Al"}, "top": {"eV_against_the_top_on_the_structures_mesh": 0.0, "parting_Al1–H21_Å": 2.25, "bonded": "Al to 4 Al and 1 Cu; O to 1 Al; H to 1 Al"}, "after": {"eV_against_the_top_on_the_structures_mesh": -0.26, "parting_Al1–H21_Å": 3.66, "bonded": "Al to 4 Al and 1 Cu; O to 1 Al; H to 1 Al and 1 Cu"}}, "at_the_top": {"bonds_to_the_slab_Å": {"Al1–Cu(s)": [2.37], "Al1–Al(s)": [2.74, 2.77, 3.04, 3.09], "O8–Al(s)": [1.9], "H21–Al(s)": [1.78]}, "own_bonds_Å": {"C2–C6": 1.52, "Al1–O8": 1.86, "C6–O8": 1.45, "C6–C9": 1.53, "Al1–N12": 2.08, "C9–N12": 1.49, "N12–C13": 1.48, "N12–C17": 1.49}, "bader_charge_e": -0.23, "bader_charges_e": {"Al1": 1.43, "C2": 0.01, "C6": 0.47, "O8": -1.45, "C9": 0.28, "N12": -1.13, "C13": 0.28, "C17": 0.28}, "work_function_eV": {"clean": 4.6, "with_it": 2.92}, "d_band_centre_of_the_bonded_atoms_when_clean_eV": -3.3, "largest_move_of_a_slab_atom_Å": 0.17, "wavenumbers_cm-1": "250i 37 44 83 105 136 146 160 192 248 251 261 286 301 309 355 408 429 476 483 520 599 665 815 831 905 918 983 1000 1046 1069 1080 1118 1166 1173 1202 1228 1261 1297 1320 1358 1363 1392 1412 1427 1429 1430 1440 1446 1449 1453 2909 2921 2923 2927 2932 2989 3001 3010 3014 3016 3040 3043", "structure_Å": "Al1 0.00 0.00 1.09; C2 -3.13 -1.86 3.02; H3 -4.07 -1.54 2.55; H4 -2.81 -2.81 2.56; H5 -3.33 -2.04 4.09; C6 -2.06 -0.79 2.87; H7 -2.43 0.16 3.30; O8 -1.74 -0.53 1.48; C9 -0.75 -1.21 3.54; H10 -0.50 -2.23 3.19; H11 -0.84 -1.22 4.64; N12 0.36 -0.31 3.11; C13 1.67 -0.95 3.38; H14 1.73 -1.90 2.84; H15 1.79 -1.13 4.46; H16 2.47 -0.29 3.01; C17 0.29 0.99 3.81; H18 -0.66 1.50 3.59; H19 0.39 0.84 4.90; H20 1.11 1.63 3.45; H21 -0.01 -2.23 0.73; Al(s) -0.30 0.59 -1.88; Al(s) 0.86 -1.81 -0.77; Cu(s) 1.87 0.52 -0.28; Al(s) 0.33 2.54 0.02; Al(s) -2.64 -1.09 -0.10"}}, "run_times": ["a search for a fragment's poses with the learned potential PET-MAD (93 atoms): 1,029 s on 16 vCPUs (AMD EPYC).", "a search for a step's saddles with the learned potential PET-MAD (93 atoms): 1,019 s on 16 vCPUs (Intel Xeon).", "rev-vdW-DF2 search for a saddle and its ends in our DFT code, with the learned potential PET-MAD choosing the steps (93 atoms): 790 s on 16 vCPUs (AMD EPYC).", "rev-vdW-DF2 relaxation of a slab in our DFT code (72 atoms): 53 s on 16 vCPUs (Intel Xeon).", "rev-vdW-DF2 single point on a slab in our DFT code, with a search for lower electronic states, 3 runs (72 to 93 atoms): 18 to 416 s each on 16 vCPUs (AMD EPYC, Intel Xeon).", "r²SCAN+rVV10 single point on a slab in our DFT code, with a search for lower electronic states, 2 runs (72 to 93 atoms): 152 to 322 s each on 16 vCPUs (AMD EPYC, Intel Xeon).", "optB88-vdW single point on a slab in our DFT code, with a search for lower electronic states, 2 runs (72 to 93 atoms): 32 to 60 s each on 16 vCPUs (AMD EPYC, Intel Xeon).", "RPBE single point on a slab in our DFT code, with a search for lower electronic states, 2 runs (72 to 93 atoms): 27 to 49 s each on 16 vCPUs (AMD EPYC, Intel Xeon).", "searches for saddles and their ends with a learned potential, and not DFT (93 atoms): 22 s on one shared H100.", "rev-vdW-DF2 force constants of an adsorbate by finite differences in our DFT code, 4 runs (93 atoms): 498 to 641 s each on 16 vCPUs (AMD EPYC, Intel Xeon)."]}